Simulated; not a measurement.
{"formula": "Co0.5Ga0.5Pt3", "space_group": "Pm-3m", "property": "random alloy", "of": {"alloy": "Co1-xGaxPt3", "x": 0.5}, "method": {"name": "r²SCAN on a special quasirandom cell of 64 atoms, at 0 K and without the entropy of mixing", "program": "The DFT code, and icet 4.0 for the arrangement", "known_error": "We have no test on such alloys, and in our tests on eight alloys of two metals, the mixing energy missed the measured or fitted one by 17 meV per atom on average, and by 48 in Cu–Au."}, "notes": ["In our tests on metals, r²SCAN made strong magnets' moments 14% too large on average, and gave moments to many that have no magnetic order, which can also shift a mixing energy.", "Spin–orbit coupling is left out, though it is strong on Pt, and can change or remove the moments, and with them the order and any gap.", "The distances are means over each shared site's 12 nearest atoms.", "The formation energy is relative to ferromagnetic fcc Co (lower in r²SCAN than its usual form), α-Ga and fcc Pt.", "r²SCAN puts the magnetic metals Cr, Fe and Co too low in energy beside many of their compounds, so one that has been made can seem unstable, most of all where that element is among its competing phases. In our tests, the formation energies of CoSb, Co₂P, Zr₂Co, HfCo₂, FeGe, FeSi and Cr₃Si lay about 0.1 to 0.2 eV per atom above measured ones, but those of Pt's alloys with Cr or Fe (CrPt₃, FePt, FePt₃ and Fe₃Pt) lay about as far below."], "values": {"mixing_energy_meV_per_atom": 17.2, "interaction_parameter_eV_per_shared_site": 0.275, "formation_energy_eV_per_atom": -0.279, "net_spin_moment_μB_per_atom": 0.42, "mean_sizes_of_spin_moments_in_atomic_spheres_μB": {"Co": 2.38, "Pt": 0.19}, "density_g_per_cm3": 18.3, "volume_Å3_per_atom": 14.73, "volume_above_vegards_law_percent": 0.2, "mean_nearest_neighbour_distances_Å": {"Co–Pt": 2.74, "Ga–Pt": 2.76}}, "structure": {"cell": {"a": 3.891}, "sites": [[{"Co": 0.5, "Ga": 0.5}, "1a", 0, 0, 0], ["Pt", "3c", 0, 0.5, 0.5]], "relaxed_in": "r²SCAN", "starting_structure": "one between the relaxed CoPt3 and Pt3Ga, both begun in the structure of CoPt3, which is a measured one from the Crystallography Open Database"}, "ground_state": {"method": "r²SCAN", "program": "dft", "energy_above_hull_meV_per_atom": 26}, "notes_on_the_results": {"notes": ["By a learned potential, Pt3Ga would distort in this structure and gain 8 meV per atom. Its energy and volume leave that out, while the alloy's cell was free to distort, so the mixing energy may be too low, and the departure from Vegard's law may be the distortion's.", "Among measured and predicted phases the hull is of Pt3Ga (P4/mbm), Co2Pt7 (Fmmm) and CoPt2 (I4/mmm), and lies 9 meV per atom below the end members in this structure, from which the mixing energy is taken.", "The mixing energy takes the end members on their usual meshes, and would be 18.2 meV per atom with them on the cell's own k-points. In our tests on small cells of metals, the k-points left errors of up to 4 meV per atom in the mixing energy.", "The cell's spins were started in the ferromagnetic order that was found for CoPt3. No other start was tried, so a lower state may exist, and a real alloy's spins may be disordered. The mixing energy is taken from each end member's own lowest state, which for Pt3Ga has no moments.", "The structure is the supercell's average, in CoPt3's symmetry, and the atoms lie up to 0.03 Å from its sites. A learned potential took the relaxation's first steps, and DFT finished it."]}, "run_times": {"this_property": ["r²SCAN single point, 9 runs: from 4 s (4 atoms, 686 k-points, light settings) to 38 s (8 atoms, 810 k-points, spin-polarised) on 4 vCPUs, summing to 1.8 min.", "r²SCAN single point (16 atoms, 256 k-points, spin-polarised, light settings): 11 s on 16 vCPUs (AMD EPYC).", "r²SCAN relaxation (4 atoms, 686 k-points, spin-polarised, 4 steps): 11 s on 4 vCPUs (Intel Xeon).", "r²SCAN relaxation (4 atoms, 3,456 k-points, spin-polarised, 4 steps): 35 s on 16 vCPUs (AMD EPYC).", "r²SCAN single point (8 atoms, 810 k-points, spin-polarised): 58 s on 16 vCPUs (Intel Xeon).", "r²SCAN single point with band energies (4 atoms, 3,456 k-points, bands at 140 k-points, spin-polarised): 20 s on 4 vCPUs (Intel Xeon).", "r²SCAN single point with density of states (4 atoms, 2,916 k-points, spin-polarised): 11 s on 4 vCPUs (Intel Xeon).", "r²SCAN+SOC single point with density of states (4 atoms, 2,916 k-points): 83 s on 16 vCPUs (AMD EPYC).", "The learned potential PET-MAD, first guess at the structure, which DFT may not use (4 atoms): 14 s on 4 vCPUs (AMD EPYC).", "r²SCAN single point, 6 runs (4 atoms): from 4 s (686 k-points, light settings) to 13 s (2,000 k-points, spin-polarised) on 4 vCPUs (AMD EPYC), summing to 38 s.", "r²SCAN single point (64 atoms, 5×5×5 k-mesh, spin-polarised): 19 min on 16 vCPUs (AMD EPYC).", "r²SCAN relaxation, 2 runs (4 atoms): 6 s (686 k-points, 4 steps) and 9 s (3,456 k-points, 5 steps) on 4 vCPUs (AMD EPYC).", "r²SCAN relaxation (64 atoms, 48 k-points, spin-polarised, 4 steps): 8.3 min on 16 vCPUs (AMD EPYC).", "r²SCAN single point with band energies (4 atoms, 686 k-points, bands at 140 k-points): 6 s on 4 vCPUs (AMD EPYC).", "The learned potential PET-OMat, relaxations of the shaken end members, with the choice of their supercell (64 atoms): 51 s on 4 vCPUs (AMD EPYC).", "icet and the learned potential PET-OMat, search for a special quasirandom structure, and its relaxation to start DFT from (64 atoms): 24 s on 4 vCPUs (AMD EPYC).", "Together these used 8.3 vCPU-hours.", "Of these, the runs added for a random alloy's supercell (methods run: r²SCAN, a learned potential) used 8.0 vCPU-hours.", "A calculation may also rest on runs that weren't added for it.", "Its runs, timed or not, include those on its pure end members."]}}